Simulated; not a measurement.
{"formula": "Mg2GaPN4", "space_group": "Pmn2_1", "property": "surface energy and band edges", "of": {"face": "(1 0 0)", "terminations": ["half a plane of N, with 2 Mg at 0.17 Å beneath it as cut", "half a plane of N, with GaPN2 at 1.37 Å beneath it as cut"]}, "method": {"name": "r²SCAN on a slab", "program": "dft"}, "notes": ["The cut leaves half of one plane on each side, and a face that ends in a whole plane can have very different values.", "The cut breaks 10.5 Mg–N (2.02 to 2.10 Å), 5.2 Ga–N (2.01 Å) and 1.7 P–N (1.68 Å) bonds per nm², for the two new faces together.", "The slab's two sides differ, so its energy and stress are their means, and any pair of numbers is in the order of the terminations.", "The slab is bare and stoichiometric. A learned potential (PET-OMat) chose its cut.", "The remaining notes are on the crystal's structure and ground state.", "The gap in r²SCAN is typically 20 to 30% too narrow, by our tests."], "caution": "Some of these results are doubtful; see the notes after them.", "values": {"mean_surface_energy_J_per_m2": null, "ionisation_energy_eV": null, "electron_affinity_eV": null}, "structure": {"cell": {"a": 6.144, "b": 5.633, "c": 5.075}, "sites": [["Mg", "4b", 0.2479, 0.171, 0], ["Ga", "2a", 0, 0.3542, 0.4933], ["P", "2a", 0, 0.6644, 0.9904], ["N", "2a", 0, 0.3924, 0.1112], ["N", "2a", 0, 0.6553, 0.667], ["N", "4b", 0.2226, 0.8126, 0.089]], "relaxed_in": "r²SCAN", "starting_structure": "a calculated one from the Alexandria database", "slab": {"atoms": 96, "thickness_A": 18.4, "surface_cell": {"a": 5.63, "b": 10.15, "gamma": 90.0}}}, "ground_state": {"method": "r²SCAN", "program": "dft", "energy_above_hull_meV_per_atom": 34, "magnetic_order": "none"}, "notes_on_the_results": {"notes": ["As cut, the slab has an electric field inside, from a polar cut or from charge that passes between its sides, and it wasn't relaxed. Another termination of this face needn't have one. Such a field tilts a slab's levels, and makes its energy depend on its thickness. So its figures are unreliable, and none is given as a value."], "on_the_method": {"known_error": "None applies, since it gives no value."}}, "run_times": {"this_property": ["The learned potential PET-OMat, first guess at the structure, which DFT may not use (16 atoms): 5 s on 4 vCPUs (AMD EPYC).", "The learned potential PET-OMat, screening and relaxations of candidate slabs, 4 runs (at most 128 atoms): from 76 s (1 face) to 11 min (13 faces) on 16 vCPUs, summing to 18 min.", "r²SCAN relaxation in a fixed cell, 5 runs (cell with vacuum, 5 steps): from 26 s (48 atoms, 8 k-points) to 94 s (176 atoms, 4 k-points) on 16 vCPUs (AMD EPYC), summing to 4.6 min.", "r²SCAN relaxation in a fixed cell (32 atoms, 12 k-points, cell with vacuum, 5 steps): 22 s on 4 vCPUs (AMD EPYC 9R45).", "r²SCAN single point, 11 runs: from 22 s (48 atoms, 12 k-points, cell with vacuum) to 6.2 min (96 atoms, 60 k-points, cell with vacuum) on 16 vCPUs (AMD EPYC), summing to 15 min.", "r²SCAN single point, 9 runs: from 9 s (16 atoms, 80 k-points) to 2.2 min (48 atoms, 16 k-points, cell with vacuum) on 4 vCPUs, summing to 5.8 min.", "r²SCAN single point with band energies, 3 runs (cell with vacuum): from 51 s (48 atoms, 16 k-points, bands at 22 k-points) to 5.2 min (176 atoms, 4 k-points, bands at 13 k-points) on 16 vCPUs (AMD EPYC), summing to 7.7 min.", "r²SCAN single point with band energies, 2 runs (16 atoms, bands at 1 k-point): 17 s (36 k-points) and 19 s (54 k-points) on 4 vCPUs (AMD EPYC).", "HSE06 single point with band energies (16 atoms, 36 k-points, bands at 1 k-point): 17 s on 16 vCPUs (AMD EPYC).", "HSE06 single point, 2 runs (6 k-points, cell with vacuum): 2.0 min (32 atoms) and 7.1 min (48 atoms) on 16 vCPUs (AMD EPYC).", "HSE06 single point (112 atoms, 3 k-points, cell with vacuum): 94 min on 32 vCPUs (AMD EPYC).", "Together these used 65 vCPU-hours.", "These runs were for 5 cuts of its faces together."]}}